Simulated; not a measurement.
{"formula": "BiSb3O9", "space_group": "P2_1/m", "property": "point defect", "of": {"defect": "interstitial H"}, "method": {"name": "HSE06 supercell at one k-point, with the atoms held where r²SCAN left them after a search in PBEsol, and corrected for its size", "program": "VASP 6.6.1, with our DFT code for the band gap and the permittivities, and pydefect 0.10.1 for the correction"}, "notes": ["Charges from +1 to −1 were calculated, in a supercell of 104 atoms whose images lie 11.0 Å apart. There, at one mean-value k-point, away from Γ, VASP relaxed eleven defect structures with PBEsol, and then, with r²SCAN, the best at each charge that the defect held. A relaxation stops, often at its first step in the second functional, once it is predicted to gain under 4 meV more in the first or 8 meV in the second, and that gain is counted. One that runs out of steps may have up to 50 meV left. The size correction (after Kumagai and Oba) uses a static permittivity of 15 to 25 by axis.", "Only its likeliest places were calculated, so a lower one may have been missed. Only the nearest neighbours are listed, so longer bonds may be left out.", "A shallow level's depth isn't the hybrid's own, since the model takes its mass and permittivity from the study in r²SCAN. In such a compound of Bi, HSE06's gap may be too wide as well as too narrow, and the levels' depths err with it."], "values": {"host_band_gap_eV": 3.68, "stable_charges": [1, 0], "further_charges_may_be_stable": true, "transition_levels": [{"charges": "+1/0", "above_valence_band_eV": 3.64, "below_conduction_band_eV": 0.04, "kind": "shallow donor"}]}, "structure": {"cell": {"a": 5.456, "b": 7.516, "c": 8.077, "beta": 93.85}, "sites": [["Bi", "2e", 0.0461, 0.25, 0.4316], ["Sb", "2a", 0, 0, 0], ["Sb", "4f", 0.4704, 0.0052, 0.6993], ["O", "2e", 0.1052, 0.25, 0.9909], ["O", "2e", 0.3519, 0.25, 0.6628], ["O", "2e", 0.4204, 0.25, 0.3072], ["O", "4f", 0.1514, 0.5555, 0.7826], ["O", "4f", 0.272, 0.5352, 0.4717], ["O", "4f", 0.3161, 0.5615, 0.1155]], "relaxed_in": "r²SCAN", "starting_structure": "a calculated one from the Alexandria database"}, "ground_state": {"method": "r²SCAN", "program": "our DFT code", "energy_above_hull_meV_per_atom": 2, "magnetic_order": "none"}, "notes_on_the_results": {"notes": ["VASP then ran HSE06 on two of the defect's structures and on the perfect cell, with the atoms held. Those are the states that were stable in r²SCAN or might become so, and the hybrid hasn't tested any other charge. The valence-band top is the perfect cell's highest level, moved by r²SCAN's step from its k-point to the true top, and the gap of 3.7 eV is HSE06's by our DFT code. These values leave out spin–orbit coupling, which narrows the ground state's gap by 0.05 eV.", "As the Fermi level rises through the gap, the defect's charge goes from +1 to 0. (+1/0) is shallow: no deeper state of its electron was found, and a hydrogen-like model with a calculated band mass of 1.2 free-electron masses binds it by roughly 0.042 eV. No negative state was found to be stable in the gap (but no starting structure put a second electron into the first one's distortion).", "Counting from the valence-band top, the study from r²SCAN's energies, in the same gap, has (+1/0) at 3.42 eV. That study's energy at a charge of 0 isn't plain r²SCAN's, whose self-interaction tends to spread a carrier. The trapped electron's energy is taken from its orbital, as calculated in the same structure without that carrier. Not all of that study's levels are settled.", "At a charge of +1, it has 1 O at 1.00 Å.", "The remaining notes are on the crystal's structure and ground state.", "Without spin–orbit coupling, a wide gap in r²SCAN of an oxide of Bi is typically within about 10% of the measured edge of absorption."], "on_the_method": {"known_error": "This sort of defect wasn't checked systematically, but donors' levels deeper than 0.1 eV were 0.3 eV from measured ones on average, and anion vacancies' 0.5 eV."}}, "run_times": {"this_property": ["Our DFT code, HSE06 single point with band energies (26 atoms, 36 k-points, bands at 3 k-points): 3.5 min on 16 vCPUs (AMD EPYC).", "Our DFT code, r²SCAN single point with band energies (26 atoms, 72 k-points, bands at 4 k-points): 11 s on 16 vCPUs (AMD EPYC).", "Our DFT code, r²SCAN DFPT Γ-point phonons, permittivity and Born charges with their ground state (26 atoms, 48 k-points, further k-points of its own for the field's response): 89 s on 16 vCPUs (AMD EPYC).", "pydefect, finite-size charge corrections, 18 runs: 2 to 4 s each on 4 vCPUs, summing to 56 s.", "Its runs, timed or not, include those on the perfect crystal, and the semilocal search for the defect's structures."]}}